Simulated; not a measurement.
{"formula": "SbSeI", "space_group": "Pnma", "property": "relaxed structure and ground state", "method": {"name": "r²SCAN-L", "program": "VASP 6.6.1", "in_general": "The crystal is relaxed with density functional theory in VASP, a plane-wave PAW code, using r²SCAN-L, a meta-GGA functional that takes the density's Laplacian in place of the orbitals' kinetic energy, with spin. DFT starts from a learned potential's guess (PET-MAD or PET-OMat) where that lies near the starting structure, and from the starting structure too where the guess goes far. A few collinear magnetic orders are tried wherever a moment survives, and the relaxation keeps the starting symmetry unless such an order lowers it. All this is at 0 K, for perfectly ordered crystals, without zero-point energy, spin–orbit coupling, a Hubbard U or long-range dispersion forces. VASP gives the energies, forces and stresses, and our own optimiser moves the atoms and the cell, with the stress corrected for the finite cutoff. With moments it converges badly in VASP at these settings. In our tests on 16 small magnets a tenth of its runs failed, and only four crystals had a result after four or more hours on 16 CPUs. Four elements that it doesn't take here converged in it to energies that seem too low by over 0.1 eV per atom, and a compound could do the same.", "caveats": ["Spin–orbit coupling, which is left out, may narrow this gap. In our tests on 207 iodides, pooled over methods from PBE and r²SCAN to hybrids and G₀W₀, it took 0.2 eV off the gap in the median, and up to 0.5.", "In our tests this functional took one or more elements, which it isn't run on, to energies that seem too low by over 0.1 eV per atom. A compound could do the same."]}, "structure": {"cell": {"a": 9.033, "b": 4.171, "c": 10.82}, "sites": [["Sb", "4c", 0.1066, 0.25, 0.1293], ["Se", "4c", 0.3364, 0.25, 0.4596], ["I", "4c", 0.023, 0.25, 0.6805]], "relaxed_in": "r²SCAN-L", "starting_structure": "a measured one from the Crystallography Open Database", "before_relaxation": {"space_group": "Pnma", "cell": {"a": 8.698, "b": 4.127, "c": 10.412}, "sites": [["Sb", "4c", 0.1183, 0.25, 0.1285], ["Se", "4c", 0.3346, 0.25, 0.4518], ["I", "4c", 0.0156, 0.25, 0.6735]]}}, "values": {"volume_Å3_per_atom": 33.97, "density_g_per_cm3": 5.34, "formation_energy_eV_per_atom": -0.348, "band_gap_eV": 1.56, "least_direct_gap_eV": 1.59, "magnetic_order": "none"}, "measured": ["Measured at an unlisted temperature: a = 8.698 Å, b = 4.127 Å and c = 10.412 Å (Ibanez et al., Journal of Solid State Chemistry, 1983; COD 1008204). The relaxed volume is 9.1% larger. In the measured cell, the relaxed fractional coordinates put every atom within 0.11 Å of its measured place."], "notes_on_the_results": {"notes": ["Relaxed SbSeI: space group Pnma, 12 atoms in the primitive cell, 33.97 Å³ per atom, 5.34 g/cm³", "Neighbours: Sb has 3 Se (1 at 2.62 and 2 at 2.83 Å) and 2 I at 3.15 Å. Se has 3 Sb (1 at 2.62 and 2 at 2.83 Å). I has 2 Sb at 3.15 Å (83° apart). The shortest Sb–Sb distance is 3.99 Å.", "The strongest bonds, judged by their lengths, form chains, and the shortest contact between those is Se–I at 3.71 Å.", "Formation energy: −0.348 eV per atom, from rhombohedral Sb (space group R-3m), trigonal Se (space group P3_121) and solid I₂ (space group Cmce).", "Magnetism: no moments survive from a start with parallel spins.", "Band gap (r²SCAN-L): 1.56 eV, indirect, from a point near k = (0.33, 0, 0) to a point near k = (0.39, 0, 0.42). At their nearest, the two edges' k-points lie 0.25 Å⁻¹ apart. The least direct gap is 1.59 eV, at a point near k = (0.28, 0, 0.33). Spin–orbit coupling, which is left out, may narrow this gap. In our tests on 207 iodides, pooled over methods from PBE and r²SCAN to hybrids and G₀W₀, it took 0.2 eV off the gap in the median, and up to 0.5. Here k is in the reciprocal axes of the conventional cell."]}, "run_times": {"this_calculation": ["VASP, r²SCAN-L single point (12 atoms, 12 k-points, spin-polarised, light settings): 8.7 min on 4 vCPUs (AMD EPYC).", "The learned potential PET-OMat, finite-difference Hessian to precondition DFT's relaxation, 2 runs (12 atoms): 10 to 12 s each on 4 vCPUs.", "VASP, r²SCAN-L relaxation, 2 runs (12 atoms): 12 min (60 k-points, 3 steps) and 18 min (12 k-points, 7 steps) on 16 vCPUs (AMD EPYC).", "VASP, r²SCAN-L single point with band energies (12 atoms, 36 k-points, bands at 142 k-points): 16 min on 16 vCPUs (AMD EPYC).", "Together these used 13 vCPU-hours."]}}